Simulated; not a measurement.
{"formula": "Li2(BF4)F", "space_group": "I4_1/amd", "property": "band gap", "method": {"name": "HSE06, without phonons or spin–orbit coupling, but for the values that name the coupling", "program": "dft"}, "notes": ["Coordinates of k are in the reciprocal axes of the conventional cell."], "values": {"band_gap_eV": 10.09, "gap_type": "indirect", "valence_top_at": "zone-boundary point k = (0, 0, 1)", "conduction_bottom_at": "Γ", "least_direct_gap_eV": 10.18, "least_direct_gap_at": "Γ", "band_gap_with_spin_orbit_eV": 10.09}, "structure": {"origin_choice": 2, "cell": {"a": 5.171, "c": 11.841}, "sites": [["Li", "8c", 0, 0, 0], ["B", "4b", 0, 0.25, 0.375], ["F", "4a", 0, 0.75, 0.125], ["F", "16h", 0, 0.0275, 0.3079]], "relaxed_in": "r²SCAN", "starting_structure": "a calculated one from the Materials Project"}, "ground_state": {"method": "r²SCAN", "program": "dft", "energy_above_hull_meV_per_atom": 29, "band_gap_eV": 8.64, "magnetic_order": "none"}, "notes_on_the_results": {"notes": ["Spin–orbit coupling doesn't change the gap in r²SCAN on this structure, and so is taken not to change HSE06's."], "on_the_method": {"known_error": "In our tests on 19 halides to which it gave over 6 eV, HSE06 was 2 eV narrower than the measured gap on average."}}, "run_times": {"this_property": ["HSE06 single point with band energies (16 atoms, 32 k-points, bands at 2 k-points): 10 s on 16 vCPUs (AMD EPYC).", "r²SCAN+SOC single point with band energies (16 atoms, 75 k-points, with a search for the band edges over many further k-points): 8 s on 16 vCPUs (AMD EPYC).", "Together these used 4.8 vCPU-minutes.", "Of these, the runs added for a study of the band edges with spin–orbit coupling (methods run: r²SCAN+SOC) used 2.1 vCPU-minutes.", "A calculation may also rest on runs that weren't added for it."]}}